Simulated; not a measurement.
{"formula": "NbCr2", "space_group": "Fd-3m", "property": "relaxed structure and ground state", "method": {"name": "r²SCAN+D3", "program": "dft", "in_general": "The crystal is relaxed with density functional theory in a plane-wave PAW code, using r²SCAN+D3, with spin. That is r²SCAN, a meta-GGA functional, with the D3(BJ) correction for dispersion forces. DFT starts from a learned potential's guess (PET-MAD or PET-OMat) where that lies near the starting structure, and from the starting structure too where the guess goes far. A few collinear magnetic orders are tried wherever a moment survives, and the relaxation keeps the starting symmetry unless such an order lowers it. All this is at 0 K, for perfectly ordered crystals, without zero-point energy, spin–orbit coupling or a Hubbard U. D3 adds an attraction between pairs of atoms, whose strength goes by their elements and their numbers of neighbours. It is used with Becke–Johnson damping and without its three-body term. D4 has one, but its pair terms differ too, since they depend on charges and have other fitted numbers. In the binding between layers, chains or molecules, that difference outweighed the triples in about half of 38 crystals that we compared. For some elements the pairs' strength can change abruptly with the number of neighbours, which put steps of up to 75 meV per atom in the energies of their measured crystals as we scaled the cells. Such steps turned up with Cr, Mn, Fe, Co, Ni, Ge, Mo, Tc, Ru, Pd, In, Sn, W, Re, Tl and Pb, though seldom with some of them.", "caveats": ["r²SCAN puts the magnetic metals Cr, Fe and Co too low in energy beside many of their compounds, so one that has been made can seem unstable, most of all where that element is among its competing phases. In our tests, the formation energies of CoSb, Co₂P, Zr₂Co, HfCo₂, FeGe, FeSi and Cr₃Si lay about 0.1 to 0.2 eV per atom above measured ones, but those of Pt's alloys with Cr or Fe (CrPt₃, FePt, FePt₃ and Fe₃Pt) lay about as far below."]}, "notes": ["r²SCAN puts the magnetic metals Cr, Fe and Co too low in energy beside many of their compounds, so one that has been made can seem unstable, most of all where that element is among its competing phases. In our tests, the formation energies of CoSb, Co₂P, Zr₂Co, HfCo₂, FeGe, FeSi and Cr₃Si lay about 0.1 to 0.2 eV per atom above measured ones, but those of Pt's alloys with Cr or Fe (CrPt₃, FePt, FePt₃ and Fe₃Pt) lay about as far below.", "The dispersion term of r²SCAN+D3 can change abruptly with an atom's number of neighbours. As we scaled measured crystals' cells, this put steps of up to 53 meV per atom in the energies of some with Cr. We didn't check this crystal or its elements' references for such a step. One could make its cell and energy wrong."], "structure": {"origin_choice": 2, "cell": {"a": 6.884}, "sites": [["Nb", "8a", 0.125, 0.125, 0.125], ["Cr", "16d", 0.5, 0.5, 0.5]], "relaxed_in": "r²SCAN+D3", "starting_structure": "a measured one from the Crystallography Open Database", "before_relaxation": {"space_group": "Fd-3m", "origin_choice": 2, "cell": {"a": 6.974}, "sites": [["Nb", "8a", 0.125, 0.125, 0.125], ["Cr", "16d", 0.5, 0.5, 0.5]]}}, "values": {"volume_Å3_per_atom": 13.59, "density_g_per_cm3": 8.02, "formation_energy_eV_per_atom": 0.137, "band_gap_eV": 0.0, "magnetic_order": "none"}, "measured": ["Measured at an unlisted temperature: a = 6.974 Å (Izvestiya Akademii Nauk SSSR, Neorganicheskie Materialy 1, 2205, 1965; COD 1524739). The relaxed volume is 3.8% smaller."], "notes_on_the_results": {"notes": ["Relaxed NbCr₂: space group Fd-3m, 6 atoms in the primitive cell, 13.59 Å³ per atom, 8.02 g/cm³", "Neighbours: Nb has 12 Cr at 2.85 Å and 4 Nb at 2.98 Å. Cr has 6 Cr at 2.43 Å and 6 Nb at 2.85 Å [icosahedron].", "Formation energy: 0.137 eV per atom, from bcc Nb (space group Im-3m) and antiferromagnetic bcc Cr (space group Im-3m).", "Magnetism: no moments. No lower state came from starting with parallel or opposed spins.", "Band gap (r²SCAN+D3): none, so it is a metal. The density of states at the Fermi level, averaged over about 0.1 eV, is 0.99 per eV per atom."]}, "run_times": {"this_calculation": ["r²SCAN+D3 single point, 19 runs: from 2 s (6 atoms, 7×7×7 k-mesh, light settings) to 2.1 min (12 atoms, 256 k-points, spin-polarised, light settings) on 4 vCPUs, summing to 9.4 min.", "r²SCAN+D3 relaxation (6 atoms, 8×8×8 k-mesh, 5 steps): 21 s on 4 vCPUs (Intel Xeon).", "r²SCAN+D3 relaxation, 4 runs (12 atoms, spin-polarised): from 47 s (242 k-points, 9 steps) to 92 s (216 k-points, 10 steps) on 16 vCPUs (AMD EPYC), summing to 5.0 min.", "r²SCAN+D3 single point with band energies (6 atoms, 8×8×8 k-mesh, bands at 108 k-points): 4 s on 4 vCPUs (AMD EPYC).", "s-dftd3, D3 dispersion energies at several volumes (6 atoms): 1 s on 4 vCPUs (AMD EPYC).", "Together these used 2.0 vCPU-hours."]}}